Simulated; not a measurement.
{"formula": "(NH4)2CrO4", "space_group": "C2/m", "property": "relaxed structure and formation energy", "method": {"name": "r²SCAN+rVV10", "program": "dft", "known_error": "On molecular and organic crystals with hydrogen in our tests, none with a Hubbard U, it put 14 formation energies 0.1 eV per atom below their measured enthalpies, and made volumes 5% too small, on average. Its competing phases and elements may have used any of our builds. Put on one zero, their energies agreed within 0.13 meV per atom in nine of ten, but about one magnetic run in fifty ended in another state."}, "notes": ["The hull is built from a list of measured and predicted phases of these elements, in the same method. Most of those were relaxed by a learned potential and then loosely by DFT, which in a few left the potential's cell as it was.", "In our tests the cohesive energies of 22 transition metals missed by 0.4 eV per atom on average, and a compound carries its elements' errors in proportion.", "The formation energy leaves out zero-point energy, which matters with so much hydrogen, and in our tests those of compounds rich in N–H bonds lay 0.06 to 0.19 eV per atom below their measured enthalpies.", "The cohesive energy is relative to free atoms, and not to free molecules.", "A label such as N1 counts that element's sites, in the structure's order.", "Our list of phases has no other structure of this formula, so none was compared.", "In a chromate or an alkali metal's vanadate, the gap in r²SCAN+rVV10 can be too wide, as four were by 15 to 23% in our tests."], "structure": {"cell": {"a": 12.106, "b": 6.208, "c": 7.483, "beta": 115.29}, "sites": [["N", "4i", 0.0031, 0, 0.2484], ["N", "4i", 0.3322, 0, 0.2646], ["H", "4i", 0.0718, 0, 0.7184], ["H", "4i", 0.0823, 0, 0.3793], ["H", "4i", 0.3555, 0, 0.4152], ["H", "4i", 0.4119, 0, 0.2461], ["H", "8j", -0.0009, 0.1342, 0.1657], ["H", "8j", 0.221, 0.368, 0.8027], ["Cr", "4i", 0.3342, 0, 0.7886], ["O", "4i", 0.1888, 0, 0.6296], ["O", "4i", 0.4222, 0, 0.6714], ["O", "8j", 0.1383, 0.2845, 0.0733]], "relaxed_in": "r²SCAN+rVV10", "before_relaxation": {"source": "a measured one from the Crystallography Open Database", "space_group": "C2/m", "cell": {"a": 12.21, "b": 6.258, "c": 7.63, "beta": 115.2}, "sites": [["N", "4i", 0.0171, 0, 0.2516], ["N", "4i", 0.3405, 0, 0.265], ["H", "4i", 0.0508, 0, 0.7363], ["H", "4i", 0.0822, 0, 0.386], ["H", "4i", 0.3564, 0, 0.3897], ["H", "4i", 0.4064, 0, 0.2496], ["H", "8j", 0.0233, 0.1203, 0.1841], ["H", "8j", 0.2046, 0.384, 0.7961], ["Cr", "4i", 0.3282, 0, 0.7876], ["O", "4i", 0.1819, 0, 0.6421], ["O", "4i", 0.4095, 0, 0.6626], ["O", "8j", 0.1407, 0.2848, 0.0767]]}}, "values": {"formation_energy_eV_per_atom": -0.968, "energy_above_hull_meV_per_atom": 95, "cohesive_energy_eV_per_atom": 3.86, "band_gap_eV": 3.18, "gap_is_direct": false, "least_direct_gap_eV": 3.35, "density_g_per_cm3": 1.99, "volume_Å3_per_atom": 8.47, "magnetic_order": "none", "dimensions_of_bonding": 0, "is_polar": false, "nearest_neighbours_Å": {"N–H": 1.03, "Cr–O": 1.64}, "neighbours": {"N1 and N2": "4 H at 1.03 to 1.04 Å", "H1, H2, H4 and H6": "1 N at 1.03 to 1.04 Å, facing 1 O at 1.76 to 1.83 Å (N–H···O 155 to 173°)", "H3": "1 N at 1.04 Å, facing 1 O at 1.73 Å (N–H···O 169°)", "H5": "1 N at 1.03 Å, facing 1 O at 2.07 Å (N–H···O 134°)", "Cr": "4 O (3 at 1.64 and 1 at 1.65 Å) [CrO₄ tetrahedron]", "O1, O2 and O3": "1 Cr at 1.64 to 1.65 Å"}, "shortest_distances_of_other_pairs_Å": {"Cr–Cr": 3.91}, "lowest_mixture_of_other_formulas": [{"formula": "Cr(OH)3", "space_group": "R-3", "share_of_atoms": 0.467, "formation_energy_eV_per_atom": -1.597, "structure_is_by_analogy": true}, {"formula": "NH3·H2O", "space_group": "Pbca", "share_of_atoms": 0.467, "formation_energy_eV_per_atom": -0.675}, {"formula": "N2", "space_group": "P4_2/mnm", "share_of_atoms": 0.067, "formation_energy_eV_per_atom": -0.047, "structure_is_from": "the Materials Project"}], "energy_above_that_mixture_meV_per_atom": 95}, "measured": ["Measured at an unlisted temperature: a = 12.210 Å, b = 6.258 Å, c = 7.630 Å and β = 115.20° (Stephens and Cruickshank, Acta Crystallographica B 26, 437, 1970; COD 2106444). The relaxed volume is 3.6% smaller. In the measured cell, the relaxed fractional coordinates put every atom but H within 0.17 Å of its measured place, and every H within 0.34 Å. A measured place of H is often rough, above all where it was found with X-rays, which hardly see H and put it too near the atom that it is bonded to.", "Measured: density 1.91 g/cm³ (monoclinic, 285 K).", "Measured: density 1.886 g/cm³.", "Measured: formation enthalpy -1167.3 kJ/mol (298 K).", "Measured: formation enthalpy -276.9 kcal/mol (298 K)."], "notes_on_the_results": {"notes": ["DFT reaches this structure both by itself and after a learned potential has taken the relaxation's first steps. No distortion of lower symmetry was looked for, except any that an order of spins or orbitals brings, so the crystal may be unstable against one.", "The strongest bonds, judged by their lengths, form separate NH₄ and CrO₄ groups, and the shortest contact between those is H–O at 1.73 Å. Between atoms other than H it is N–O at 2.76 Å.", "The formation energy is relative to N₂ molecules, H₂ molecules, antiferromagnetic bcc Cr and O₂ molecules.", "No moments survive from a start with parallel spins.", "The band gap is indirect, from the zone-boundary point k = (1, 0, −0.5) to Γ. The least direct gap lies at a point near k = (0.16, 0, −0.04). Here k is in the reciprocal axes of the conventional cell."]}, "run_times": {"relaxation_and_ground_state": ["The learned potential PET-OMat, first guess at the structure, which DFT may not use (30 atoms): 15 s on 4 vCPUs (Intel Xeon).", "r²SCAN+rVV10 single point, 2 runs (30 atoms, 36 k-points, spin-polarised): 5 to 11 s each on 16 vCPUs (Intel Xeon).", "r²SCAN+rVV10 relaxation, 4 runs (30 atoms): from 10 s (30 k-points, 7 steps) to 19 s (36 k-points, 13 steps) on 16 vCPUs, summing to 53 s.", "r²SCAN+rVV10 single point with band energies, 3 runs (30 atoms, 36 k-points): from 3 s (bands at 10 k-points) to 8 s (bands at 89 k-points) on 16 vCPUs, summing to 16 s.", "Together these used 24 vCPU-minutes."]}}